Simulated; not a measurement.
{"reaction": "Be(OH)2 → Be(OH) + OH", "what": "Loss of OH from dihydroxoberyllium as a radical, in the gas", "ligands": {"OH": "hydroxo"}, "about": "Each species is calculated as one uncharged molecule in vacuum, in its lowest form found, whatever its form in a real solid, liquid or vapour. Molecules are chosen to fill series, and some have never been made.", "series": ["Loss of OH from M(OH)2 as a radical, in the gas", "Loss of X from BeX2 as a radical, in the gas"], "method": {"program": "The DFT code, in Gaussian basis sets, with all electrons and scalar relativity (X2C).", "structures": "Shapes, conformers and spins were searched with the learned potential OrbMol-v2. The lowest few of each spin were then relaxed in PBE0-D3(BJ), which also gave the harmonic vibrations. That used x2c-TZVPPall on C and H, and the energies' basis on other atoms.", "energies": "Single points on those structures, each with a search for lower electronic states, in x2c-TZVPPall (quadruple zeta from K on) with added diffuse functions, and with no counterpoise correction. Open shells are unrestricted, and so is a singlet where that lowers it. Each species has the spin that is lowest in ωB97M-V, which is the main method. ωB97M(2) is a double hybrid.", "CCSD(T)": "On restricted Hartree–Fock orbitals, in x2c-TZVPPall, plus MP2's change on going to x2c-QZVPPall with added diffuse functions. Hf to Hg instead have cc-pwCVTZ-PP and cc-pwCVQZ-PP, with core potentials. The valence is correlated, with any shells just under it, and the rest is frozen. It isn't extrapolated to a complete basis.", "thermal_terms": "An ideal gas at 1 bar, of rigid rotors with PBE0-D3(BJ)'s unscaled harmonic vibrations. The entropy of modes under about 100 cm⁻¹ is damped by Grimme's formula. Only one conformer counts, so entropies and free energies of floppy molecules are rough. All the methods share these terms, and the spin–orbit shift.", "charges_and_bond_orders": "Intrinsic charges and spin populations come from the DFT code's own form of intrinsic atomic orbitals, and bond orders are Wiberg–Mayer indices in similar orbitals.", "spin_orbit_coupling": "Only degenerate radicals' first-order lowering is counted, from their PBE0 orbitals, or for a free atom from the DFT code's built-in PBE atom."}, "check_against_measurements": "This reaction counts as unchecked, as the check had too few cases like it. On 36 measured main-group bond enthalpies (nearly all to H, halogens or alkyls, and none of them to Ga or In), ωB97M-V is off by a mean of 10 kJ/mol (3.1%), and passes the marks that were set beforehand.", "check_of_the_search": "Of 139 random reactions that were searched again, with 2.5 times the effort and other random starts, 0 of 263 species and 2 of 32 saddles came out over 4 kJ/mol lower. The largest fall in a barrier was 41 kJ/mol (13%). The reaction enthalpies moved by a mean of 0.1 kJ/mol (0.04%). That leaves out 1 whose repeat hadn't ended.", "products_less_reactants": {"enthalpy_at_298_K_kJ_per_mol": {"ωB97M-V": 582.8, "PBE0-D3(BJ)": 554.3, "r²SCAN-D4": 552.6, "ωB97M(2)": 568.4, "CCSD(T)": 578.3}, "agreement": "The 5 values agree on its sign. They span 30 kJ/mol, or 5% of ωB97M-V's.", "its_parts_kJ_per_mol": {"ωB97M-V electronic energy": 595.1, "spin–orbit shift": -0.8, "PBE0-D3(BJ) zero-point energy": -16.8, "heating to 298 K": 5.3}, "PBE0-D3(BJ)_entropy_at_298_K_J_per_mol_K": 143, "ωB97M-V_Gibbs_energy_at_1_bar_kJ_per_mol": {"298 K": 540, "500 K": 511, "700 K": 483}, "D3(BJ)_dispersion's_part_of_PBE0's_value_kJ_per_mol": 1.3}, "the_broken_bond_in_PBE0-D3(BJ)": {"ligand": "OH", "distances_Å": {"Be–O": 1.425}, "bond_order": 0.44, "relaxed_force_constant_N_per_m": 444, "ligand's_intrinsic_charge_e": -0.83, "ligand's_Bader_charge_e": -0.87, "electronic_energy_to_part_the_unrelaxed_fragments_kJ_per_mol": 567, "their_relaxation_afterwards_kJ_per_mol": {"the rest": -1, "the ligand": -1}}, "ceilings_on_the_rate": {"method": "A rough ceiling, as no path was searched: the equilibrium constant, times the rate at which the two products would rejoin if every collision of hard spheres 5 Å across did so, and at most kT/h. A barrier to rejoining, a change of spin or the need to line up makes the real rate lower, perhaps by powers of ten. It's the forward rate alone, in the high-pressure limit, so a small molecule at a reactor's pressure can be far slower, and a surface far faster. The rates aren't checked against measurements, and an error of 10 kJ/mol changes one 8-fold at 300 °C. The methods share their entropies, whose error can be tenfold too, and isn't in the spread.", "200 °C": {"log10_of_the_rate_per_s": {"ωB97M-V": -46.8, "PBE0-D3(BJ)": -43.7, "r²SCAN-D4": -43.5, "ωB97M(2)": -45.2, "CCSD(T)": -46.3}, "spread_across_methods_in_powers_of_ten": 3.3, "in_ωB97M-V": {"set_by": "the products' parting", "ΔH_kJ_per_mol": 583, "log10_of_the_prefactor_of_exp(−ΔH/RT)_per_s": 17.5}}, "300 °C": {"log10_of_the_rate_per_s": {"ωB97M-V": -35.6, "PBE0-D3(BJ)": -33.0, "r²SCAN-D4": -32.9, "ωB97M(2)": -34.3, "CCSD(T)": -35.2}, "spread_across_methods_in_powers_of_ten": 2.8, "in_ωB97M-V": {"set_by": "the products' parting", "ΔH_kJ_per_mol": 582, "log10_of_the_prefactor_of_exp(−ΔH/RT)_per_s": 17.4}}, "400 °C": {"log10_of_the_rate_per_s": {"ωB97M-V": -27.8, "PBE0-D3(BJ)": -25.6, "r²SCAN-D4": -25.4, "ωB97M(2)": -26.7, "CCSD(T)": -27.4}, "spread_across_methods_in_powers_of_ten": 2.3, "in_ωB97M-V": {"set_by": "the products' parting", "ΔH_kJ_per_mol": 581, "log10_of_the_prefactor_of_exp(−ΔH/RT)_per_s": 17.3}}}, "species": [{"species": "Be(OH)2", "name": "dihydroxoberyllium", "formula": "H2BeO2", "spin": "singlet", "starts_relaxed": {"by the learned potential": 32, "by DFT, until clearly higher": 3}, "in_PBE0-D3(BJ)": {"bonds_to_the_centre": [{"ligand": "OH", "count": 2, "distances_Å": {"Be–O": 1.424}, "bond_order": 0.44, "relaxed_force_constant_N_per_m": 444, "ligand's_intrinsic_charge_e": -0.83}], "angles_degrees": {"O–Be–O": [176]}, "centre's_charge_e": {"intrinsic": 1.67, "Bader": 1.74}, "dipole_moment_D": 1.63, "highest_filled_level_eV": -9.04, "orbital_gap_eV": 8.43, "zero_point_energy_kJ_per_mol": 73.3, "entropy_at_298_K_J_per_mol_K": 266, "strongest_harmonic_infrared_bands_[cm⁻¹,km/mol]": [[199, 126], [308, 107], [550, 421], [1526, 404], [4032, 220]], "atoms_Å": "Be 0.000 0.000 0.000; O -0.068 -1.419 -0.103; H 0.516 -2.020 -0.550; O -0.034 1.422 0.078; H 0.311 1.998 0.750"}}, {"species": "Be(OH)", "name": "hydroxoberyllium", "formula": "HBeO", "spin": "doublet", "⟨S²⟩_in_ωB97M-V": 0.751, "starts_relaxed": {"by the learned potential": 8, "by DFT, until clearly higher": 3}, "in_PBE0-D3(BJ)": {"bonds_to_the_centre": [{"ligand": "OH", "count": 1, "distances_Å": {"Be–O": 1.401}, "bond_order": 0.39, "relaxed_force_constant_N_per_m": 439, "ligand's_intrinsic_charge_e": -0.93}], "centre's_charge_e": {"intrinsic": 0.93, "Bader": 0.9}, "centre's_intrinsic_spin_population": 0.93, "dipole_moment_D": 1.16, "highest_filled_level_eV": -5.86, "orbital_gap_eV": 4.2, "zero_point_energy_kJ_per_mol": 34.0, "entropy_at_298_K_J_per_mol_K": 225, "strongest_harmonic_infrared_bands_[cm⁻¹,km/mol]": [[374, 168], [1264, 119], [4048, 133]], "atoms_Å": "Be 0.000 0.000 0.000; O -0.440 0.765 -1.087; H -0.097 1.437 -1.663"}}, {"species": "OH", "name": "hydroxyl radical", "formula": "HO", "smiles": "[OH]", "spin": "doublet", "⟨S²⟩_in_ωB97M-V": 0.753}], "run_times": ["search over shapes, conformers and spins, with the learned potential OrbMol-v2, 3 runs (2 to 5 atoms): 8 to 16 s each on 4 vCPUs (Intel Xeon).", "PBE0-D3(BJ) relaxations and vibrations, in the DFT code, 3 runs (2 to 5 atoms): 5 to 39 s each on 4 vCPUs (AMD EPYC).", "single points in four functionals, with PBE0's charges and bond orders, in the DFT code, 3 runs (2 to 5 atoms): 8 to 19 s each on 4 vCPUs (AMD EPYC).", "CCSD(T) in a triple-zeta basis, and MP2 in a quadruple-zeta one, in the DFT code, 3 runs (2 to 5 atoms): 3 to 5 s each on 4 vCPUs (AMD EPYC).", "PBE0-D3(BJ) single points of the two unrelaxed fragments, in the DFT code (3 atoms): 3 s on 4 vCPUs (AMD EPYC)."]}